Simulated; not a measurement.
{"formula": "Zr2CoRh", "space_group": "Pmn2_1", "property": "magnetocrystalline anisotropy and orbital moments", "method": {"name": "r²SCAN with spin–orbit coupling, in the projected form, by second variation, summed by tetrahedra, without the spins' canting", "program": "dft", "known_error": "On 20 ferromagnetic metals in our tests, given their measured structures and orders, it had the measured easy direction for 16 and the anisotropy constant within a factor of two for 10, but another order can reverse its sign. r²SCAN has no unique form for spins that can tilt. On 60 random magnets with small cells, in the DFT code but with smearing, older PAW data and coarser k-meshes, the spin–orbit part in its multicollinear form, which we trust less, differed from the projected form's by a median of 21%, and had the other sign for 6."}, "notes": ["In the calculated order, spins are opposed in all of the Co–Co pairs at 4.20 Å and in none at 4.37 Å. The real crystal's pattern can be another.", "The anisotropy is for 0 K, and includes the dipolar energy. We haven't tested the orbital moments against measurements.", "An element's sites are numbered as they come in the structure.", "The remaining notes are on the crystal's structure and ground state.", "r²SCAN puts the magnetic metals Cr, Fe and Co too low in energy beside many of their compounds, so one that has been made can seem unstable, most of all where that element is among its competing phases.", "r²SCAN can give a metal moments that are too large, or that the real one lacks, and can choose the wrong order."], "structure": {"cell": {"a": 4.373, "b": 6.084, "c": 5.195}, "sites": [["Zr", "2a", 0, 0.0724, 0], ["Zr", "2a", 0, 0.5771, 0.2225], ["Co", "2a", 0, 0.2026, 0.5305], ["Rh", "2a", 0, 0.7025, 0.7037]], "relaxed_in": "r²SCAN", "starting_structure": "a calculated one from the Open Quantum Materials Database"}, "values": {"anisotropy_constant_MJ_per_m3": 0.031, "anisotropy_energy_meV_per_magnetic_atom": 0.013, "easy_axis": "c", "hard_axis": "a", "direction_is_clear_of_the_k_point_error": false, "orbital_moments_μB": {"spins along c": {"Zr1": 0.006, "Zr2": -0.007, "Co": 0.05, "Rh": 0.004}, "spins along b": {"Zr1": -0.003, "Zr2": -0.003, "Co": 0.043, "Rh": 0.0}}}, "ground_state": {"method": "r²SCAN", "program": "dft", "energy_above_hull_meV_per_atom": 80, "magnetic_order": "antiferromagnetic"}, "notes_on_the_results": {"notes": ["Spin–orbit coupling is added to the collinear state by second variation. In r²SCAN the spin moments within atomic spheres are Zr1 ±0.04, Zr2 ±0.06, Co ±1.05, Rh ±0.04 μB.", "The easiest direction comes out as c. Spins along b cost 0.0133 meV per magnetic atom more, and along a, the hardest, 0.0418. The barrier between the first two is K = 0.031 MJ/m³, to within about 0.045 from the k-points and how they are summed. K is too near its error, so which direction is easier isn't settled.", "In meV per magnetic atom, the energy along b less that along c is made of +0.0132 from spin–orbit coupling in second variation with smearing, +0.0023 from removing the smearing and −0.0022 from the dipolar fields between the atoms (without a sample's shape). Half the change in each element's spin–orbit energy is Zr −0.0064, Co +0.0047, Rh +0.0186. That splits what two elements cause together equally between them, and would add up to the first part if second order were exact.", "Orbital moments are means over a site's atoms, projected on orthogonalised (Löwdin) atomic orbitals, in second variation, and positive where parallel to the atom's spin.", "The dipolar part is summed over the spin density of the run without spin–orbit coupling. It leaves out each atom's field on itself, taking an atom to be all the points that lie nearest to it. With touching spheres as the atoms, it would be −0.0027 meV per magnetic atom, in place of −0.0022.", "In its projected form, r²SCAN sees the spin density only along the direction that is being tested, so a tilt of the spins away from that direction has no exchange field. Symmetry lets the spins cant when they lie along some of these directions. The projected form leaves out the energy of that canting, which can exceed the whole anisotropy, and reverse its sign.", "The finest k-mesh has 2,592 points. The directions' energies are summed on it by tetrahedra, which have no smearing but converge more slowly with the k-mesh. The density, the spin and orbital moments and the elements' shares have a Gaussian smearing of 0.1 eV. The PAW data and the cutoff, of 561 eV, are the defaults of the DFT code."]}, "run_times": {"this_property": ["r²SCAN single point (8 atoms, 324 k-points, spin-polarised): 2.2 min on 8 vCPUs (Intel Xeon).", "NumPy and SciPy, dipolar sum over the spin density: 7 s on 8 vCPUs (Intel Xeon).", "r²SCAN single point with force-theorem magnetic anisotropy, continued from the converged state (8 atoms, 324 k-points, 2,592-point k-mesh for the non-self-consistent bands, spin-polarised): 14 min on 8 vCPUs (Intel Xeon).", "Together these used 2.2 vCPU-hours."]}}